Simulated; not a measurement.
{"material": "amorphous SiO₂/largely crystalline HfO₂ with an oxide layer of 50% Ga and 50% Po", "family": "dipole layers between amorphous silica and largely crystalline hafnia", "design": {"dopant": "Ga", "codopant": "Po", "share": 50}, "added_cations_1e14_per_cm2": {"Ga": 3.63, "Po": 3.63}, "method": "Learned potentials made this structure. NEP89 quenched the two films, and PET-MAD relaxed them, and then, with every mass set to 25 u, melted the middle of the stack at 5000 K, held it at 3200 K for 4.5 ps, cooled it to 1400 K in 9 ps and then to 100 K, and relaxed it. r²SCAN at 500 eV (PAW, Γ point, dipole correction) then relaxed it for up to 12 steps, towards 0.12 eV/Å. Atoms tagged 0 stayed where the potentials put them, and those tagged 2 moved as one body. The undoped stacks' and crystalline oxides' values were calculated beforehand in the DFT code, with the same PAW files. A threshold shift is the vacuum step of a blank, which is the same stack with a layer of HfO₂, less this stack's.", "check_against_measurements": "This method missed its check: for six elements, differences between mean shifts were 0.32 V off, where 0.25 was allowed and predicting no change gives 0.44. That supports a large change's direction, and not its size. The other quantities are unchecked. No measured shift was compared for Ga. No measured shift was compared for Po.", "limits": "There is no silicon channel, gate metal or fixed charge, and the layer was put at the interface by hand. The potentials have no explicit long-range electrostatics. PET-MAD's energies favour large dipoles more than r²SCAN's do, so it probably exaggerates differences between layers. The slab's free faces can set its gap. The melt's height is fixed by an assumed volume for each oxide, which the added thickness mostly repeats.", "note": "This is one small glass. Its step scatters from glass to glass by 0.6 to 1.2 V, depending on the layer, so only the mean of many is a prediction. A state's shares are as the DFT code divides it among the atoms, and another division would give other shares.", "zero_of_the_shifts": "The blank only adds HfO₂ to HfO₂, which should shift nothing, yet its vacuum step lies 0.26 ± 0.05 V from that of the stack with no layer, for an unknown cause. So the zero of these shifts is unsure by about that much, and those from the blank were mostly more negative than the measured ones.", "threshold_shift_of_all_cells_V": {"mean": -0.516, "standard_error": 0.066, "cells": 127, "mean_from_the_stack_with_no_layer": -0.252}, "r2SCAN": {"vacuum_step_hafnia_less_silica_eV": -1.133, "slab_gap_eV": 3.292, "highest_filled_state_shares": {"O": 0.95, "Si": 0.0, "Hf": 0.05, "Ga": 0.0, "Po": 0.0}, "lowest_empty_state_shares": {"O": 0.46, "Si": 0.02, "Hf": 0.02, "Ga": 0.01, "Po": 0.49}, "threshold_shift_V": -0.773, "largest_force_left_eV_per_angstrom": 0.094, "dopants": {"Ga": {"effective_coordination_number": 4.11, "oxygen_bond_angstrom": 1.855, "share_of_its_oxygens_on_Si": 0.5, "share_of_its_oxygens_on_Hf": 0.44}, "Po": {"effective_coordination_number": 3.45, "oxygen_bond_angstrom": 2.05, "share_of_its_oxygens_on_Si": 0.5, "share_of_its_oxygens_on_Hf": 0.33}}, "Si_O_Si_bridges": 40, "oxygens_on_one_Si": 16, "O_O_bonds": 0}, "structure_from_the_learned_potentials": {"cell_angstrom": [10.5, 10.5, 29.0], "elements": "O O O O O Si O Si O O O O Si O Si O Si O Si O O O O Si O Si Si Si O Si O O O Si O Si Si O Si Si O O Si O O Si O Si O O O O O O O Si Si O O O O Si O O O O O O Si O O Si O Hf O O O O Hf Hf O O Hf O O Hf O O Hf O Hf O O O O O Hf O Hf O O O O O O O Hf O O O Hf Hf Hf O O Hf O Hf Hf O O O Hf Hf Hf O O O O O O Hf Hf Hf O O Hf O O O O O O Hf O Ga O Po Po O O Po O Ga O O Ga O O Ga O O O O Po O", "tags": "0001011101010110011000000001011011100000001011011100110001011111101111011222212112112211212122221211222212212112211212122211112221121112111112121111111111111111111111", "positions_angstrom": [[1.98, 3.914, 7.841], [7.871, 2.614, 7.959], [5.545, 5.747, 6.463], [4.261, 7.492, 9.365], [4.013, 0.08, 5.883], [0.061, 2.107, 10.131], [3.416, 5.189, 10.081], [1.208, 8.806, 10.253], [9.98, 6.447, 5.081], [2.716, 8.231, 15.279], [4.756, 4.007, 8.23], [4.255, 0.84, 10.239], [0.583, 4.335, 8.57], [6.875, 6.648, 13.952], [7.075, 8.255, 13.69], [0.914, 9.46, 8.82], [7.845, 2.907, 6.344], [4.337, 2.417, 13.396], [2.761, 0.575, 9.742], [8.814, 4.104, 5.822], [8.344, 1.584, 5.508], [6.611, 7.559, 8.14], [1.002, 4.284, 5.427], [5.262, 9.753, 6.499], [1.362, 9.98, 6.306], [8.335, 0.04, 6.031], [10.143, 5.045, 5.921], [9.561, 9.172, 12.585], [5.351, 8.254, 5.875], [10.466, 4.713, 11.494], [9.231, 0.255, 12.752], [2.798, 0.661, 8.134], [2.117, 0.005, 16.57], [5.736, 0.315, 10.553], [6.591, 3.769, 12.74], [9.176, 7.733, 5.719], [5.084, 4.227, 6.661], [10.095, 8.07, 7.016], [2.203, 3.553, 6.253], [0.196, 9.522, 7.372], [6.27, 3.27, 6.093], [4.989, 9.603, 8.086], [5.445, 2.73, 12.28], [9.394, 0.018, 7.286], [9.349, 1.058, 9.92], [4.84, 4.447, 9.794], [2.123, 1.965, 5.948], [3.268, 6.756, 10.38], [1.75, 7.296, 10.126], [6.118, 5.368, 10.177], [6.756, 10.362, 6.37], [8.835, 9.25, 5.102], [1.323, 0.942, 13.128], [6.787, 0.877, 9.5], [10.26, 2.956, 8.743], [2.582, 0.539, 6.535], [6.294, 7.138, 6.592], [2.458, 9.741, 10.652], [7.734, 7.048, 5.912], [4.866, 4.581, 19.028], [7.875, 3.053, 10.485], [3.248, 9.699, 15.778], [8.98, 5.309, 11.793], [3.584, 7.046, 11.946], [1.59, 1.608, 10.183], [10.331, 5.324, 7.524], [4.864, 3.197, 10.848], [0.57, 5.033, 10.018], [8.006, 1.92, 9.406], [10.435, 3.049, 11.497], [3.7, 4.014, 5.844], [5.532, 8.414, 9.054], [7.482, 5.164, 18.394], [1.818, 7.324, 22.391], [5.315, 0.641, 23.919], [0.067, 0.954, 22.093], [5.314, 3.448, 23.857], [0.021, 7.795, 18.32], [8.818, 2.074, 22.386], [7.164, 1.228, 19.656], [9.813, 0.446, 15.597], [1.815, 0.641, 23.914], [3.717, 3.274, 19.765], [4.594, 9.403, 16.62], [5.319, 8.701, 23.865], [5.318, 7.325, 22.396], [5.359, 2.046, 20.263], [6.303, 0.72, 15.334], [3.568, 9.99, 23.491], [2.048, 4.599, 19.549], [0.069, 9.992, 23.489], [5.435, 7.572, 20.299], [3.567, 0.956, 22.099], [8.818, 5.889, 23.916], [5.313, 5.888, 23.919], [7.071, 8.733, 21.914], [3.603, 6.574, 16.277], [0.067, 6.208, 22.097], [2.176, 3.698, 16.726], [3.26, 2.449, 17.944], [1.816, 5.888, 23.912], [3.567, 6.208, 22.096], [1.814, 3.448, 23.852], [7.067, 6.209, 22.104], [1.73, 2.752, 15.057], [3.561, 3.478, 21.902], [0.065, 4.737, 23.481], [10.296, 8.528, 13.9], [0.067, 8.728, 21.911], [0.138, 0.095, 18.798], [0.1, 3.397, 19.678], [3.563, 4.738, 23.483], [5.316, 2.074, 22.39], [8.575, 7.523, 20.133], [5.883, 9.836, 19.084], [7.069, 9.991, 23.495], [7.998, 8.615, 17.58], [1.816, 2.073, 22.383], [8.719, 6.582, 18.244], [1.82, 8.699, 23.86], [8.816, 3.45, 23.855], [0.062, 3.479, 21.898], [1.463, 6.356, 18.785], [3.762, 8.571, 19.699], [10.104, 9.107, 19.846], [5.689, 8.979, 13.426], [7.065, 3.482, 21.904], [7.067, 0.959, 22.105], [8.819, 8.7, 23.868], [5.921, 9.194, 10.442], [3.992, 4.522, 16.417], [7.065, 4.739, 23.488], [5.87, 4.791, 17.32], [1.841, 0.931, 18.337], [7.161, 1.226, 17.76], [8.822, 0.642, 23.916], [6.493, 10.037, 16.928], [1.855, 7.706, 20.299], [7.07, 4.192, 15.73], [3.188, 7.375, 18.151], [3.103, 5.806, 14.404], [3.576, 8.732, 21.909], [9.029, 6.479, 16.111], [8.818, 7.327, 22.396], [10.13, 5.291, 19.03], [5.449, 0.232, 13.879], [8.126, 8.435, 12.457], [10.142, 1.619, 13.98], [9.616, 8.862, 15.935], [5.528, 6.598, 16.728], [8.865, 2.333, 20.166], [8.235, 5.277, 14.603], [7.726, 8.951, 15.063], [7.384, 4.596, 11.227], [3.046, 10.318, 19.371], [5.971, 1.05, 12.078], [6.988, 8.659, 20.007], [1.689, 5.67, 16.86], [10.478, 8.838, 11.29], [2.762, 1.726, 13.957], [3.624, 0.118, 14.438], [1.734, 2.16, 20.236], [0.955, 5.256, 12.652], [8.351, 10.084, 20.078], [2.033, 6.99, 13.299], [0.652, 2.782, 17.842]]}, "structure_after_r2SCAN": {"cell_angstrom": [10.5, 10.5, 29.0], "elements": "O O O O O Si O Si O O O O Si O Si O Si O Si O O O O Si O Si Si Si O Si O O O Si O Si Si O Si Si O O Si O O Si O Si O O O O O O O Si Si O O O O Si O O O O O O Si O O Si O Hf O O O O Hf Hf O O Hf O O Hf O O Hf O Hf O O O O O Hf O Hf O O O O O O O Hf O O O Hf Hf Hf O O Hf O Hf Hf O O O Hf Hf Hf O O O O O O Hf Hf Hf O O Hf O O O O O O Hf O Ga O Po Po O O Po O Ga O O Ga O O Ga O O O O Po O", "tags": "0001011101010110011000000001011011100000001011011100110001011111101111011222212112112211212122221211222212212112211212122211112221121112111112121111111111111111111111", "positions_angstrom": [[1.98, 3.914, 7.841], [7.871, 2.614, 7.959], [5.545, 5.747, 6.463], [4.298, 7.464, 9.346], [4.013, 0.08, 5.883], [0.051, 2.114, 10.144], [3.438, 5.141, 10.087], [1.228, 8.736, 10.218], [9.98, 6.447, 5.081], [3.072, 8.153, 15.293], [4.756, 4.007, 8.23], [4.218, 0.815, 10.262], [0.583, 4.335, 8.57], [6.895, 6.398, 13.968], [7.179, 7.995, 13.714], [0.914, 9.46, 8.82], [7.845, 2.907, 6.344], [4.137, 2.576, 13.265], [2.732, 0.54, 9.741], [8.814, 4.104, 5.822], [8.344, 1.584, 5.508], [6.611, 7.559, 8.14], [1.002, 4.284, 5.427], [5.262, 9.753, 6.499], [1.362, 9.98, 6.306], [8.335, 0.04, 6.031], [10.143, 5.045, 5.921], [9.622, 8.887, 12.595], [5.351, 8.254, 5.875], [10.464, 4.701, 11.505], [9.263, -0.04, 12.858], [2.798, 0.661, 8.134], [2.416, -0.103, 16.56], [5.705, 0.324, 10.564], [6.577, 3.705, 12.77], [9.176, 7.733, 5.719], [5.084, 4.227, 6.661], [10.095, 8.07, 7.016], [2.203, 3.553, 6.253], [0.196, 9.522, 7.372], [6.27, 3.27, 6.093], [4.989, 9.603, 8.086], [5.382, 2.722, 12.291], [9.394, 0.018, 7.286], [9.325, 1.073, 9.949], [4.872, 4.426, 9.793], [2.123, 1.965, 5.948], [3.321, 6.715, 10.363], [1.811, 7.248, 10.071], [6.12, 5.374, 10.209], [6.756, 10.362, 6.37], [8.835, 9.25, 5.102], [1.384, 0.583, 13.301], [6.751, 0.945, 9.547], [10.26, 2.956, 8.743], [2.582, 0.539, 6.535], [6.294, 7.138, 6.592], [2.456, 9.69, 10.643], [7.734, 7.048, 5.912], [4.796, 4.491, 19.058], [7.936, 3.118, 10.463], [3.582, 9.634, 15.765], [8.976, 5.244, 11.883], [3.658, 6.989, 11.922], [1.561, 1.557, 10.201], [10.331, 5.324, 7.524], [4.959, 3.144, 10.79], [0.521, 5.042, 10.014], [8.0, 1.95, 9.421], [10.486, 3.04, 11.518], [3.7, 4.014, 5.844], [5.543, 8.418, 9.054], [7.466, 4.917, 18.476], [1.888, 7.099, 22.433], [5.385, 0.416, 23.961], [0.137, 0.729, 22.134], [5.384, 3.223, 23.899], [0.081, 7.486, 18.328], [8.888, 1.849, 22.428], [7.25, 1.067, 19.667], [9.94, 0.048, 15.745], [1.885, 0.416, 23.956], [3.787, 3.088, 19.825], [4.976, 9.475, 16.551], [5.389, 8.476, 23.907], [5.388, 7.1, 22.438], [5.439, 1.881, 20.285], [6.787, 0.643, 15.153], [3.638, 9.765, 23.532], [2.054, 4.372, 19.702], [0.139, 9.767, 23.53], [5.505, 7.485, 20.292], [3.637, 0.73, 22.141], [8.888, 5.664, 23.958], [5.383, 5.662, 23.961], [7.141, 8.508, 21.956], [3.618, 6.359, 16.266], [0.137, 5.982, 22.139], [2.254, 3.435, 16.729], [3.374, 2.266, 17.993], [1.886, 5.663, 23.954], [3.637, 5.983, 22.138], [1.884, 3.223, 23.894], [7.137, 5.984, 22.146], [1.734, 2.521, 15.068], [3.631, 3.253, 21.944], [0.135, 4.512, 23.523], [10.412, 8.219, 13.855], [0.137, 8.503, 21.953], [0.382, -0.258, 18.789], [0.207, 3.112, 19.725], [3.633, 4.513, 23.525], [5.386, 1.848, 22.432], [8.607, 7.306, 20.115], [6.275, 9.792, 18.999], [7.139, 9.766, 23.537], [8.331, 8.636, 17.543], [1.886, 1.848, 22.425], [8.786, 6.243, 18.32], [1.89, 8.474, 23.902], [8.886, 3.224, 23.897], [0.132, 3.254, 21.94], [1.52, 6.077, 18.81], [3.735, 8.265, 19.775], [10.175, 8.861, 19.866], [5.829, 8.794, 13.451], [7.135, 3.257, 21.946], [7.137, 0.734, 22.147], [8.889, 8.475, 23.91], [5.936, 9.21, 10.436], [4.041, 4.288, 16.379], [7.135, 4.514, 23.53], [5.858, 4.59, 17.37], [2.041, 0.676, 18.376], [7.312, 1.304, 17.763], [8.892, 0.417, 23.958], [6.855, 10.079, 16.868], [1.882, 7.449, 20.33], [7.04, 3.947, 15.778], [3.192, 7.162, 18.144], [3.034, 5.671, 14.408], [3.646, 8.506, 21.951], [8.997, 6.178, 16.179], [8.888, 7.102, 22.438], [10.17, 4.987, 19.022], [5.741, 0.056, 13.859], [8.202, 8.126, 12.451], [10.198, 1.224, 14.132], [9.769, 8.463, 16.002], [5.535, 6.389, 16.746], [8.985, 2.105, 20.214], [8.182, 5.005, 14.642], [7.897, 8.634, 15.064], [7.368, 4.589, 11.274], [3.31, 10.062, 19.353], [5.909, 1.024, 12.123], [7.09, 8.536, 20.067], [1.742, 5.392, 16.901], [10.503, 8.686, 11.251], [2.822, 1.556, 13.94], [3.92, 0.102, 14.43], [1.853, 1.879, 20.264], [0.972, 5.327, 12.605], [8.53, 9.917, 20.189], [2.123, 6.937, 13.264], [0.778, 2.496, 17.886]]}, "run_times": ["melt and quench of 2 cells with the learned potential PET-MAD, 64 runs (166 atoms): 2,006 to 6,921 s each on 4 vCPUs (AMD EPYC, Intel Xeon).", "r²SCAN relaxation, 128 runs (166 atoms): 451 to 1,874 s each on 16 vCPUs (AMD EPYC, Intel Xeon).", "HSE06 single point, 4 runs (166 atoms): 658 to 1,834 s each on 16 vCPUs (AMD EPYC, Intel Xeon)."]}